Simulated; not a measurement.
{"formula": "Ba2SrZn3", "space_group": "P4/mmm", "property": "relaxed structure and formation energy", "method": {"name": "r²SCAN", "program": "dft", "known_error": "On alloys and other crystals with few anions or none in our tests, it missed measured formation enthalpies by 0.05 eV per atom and volumes by 1.5% on average. Its competing phases and elements may have used any of our builds. Put on one zero, their energies agreed within 0.13 meV per atom in nine of ten, but about one magnetic run in fifty ended in another state."}, "notes": ["A learned potential took the relaxation's first steps, and DFT finished it. No distortion of lower symmetry was looked for, except any that an order of spins or orbitals brings, so the crystal may be unstable against one.", "The hull is built from a list of measured and predicted phases of these elements, in the same method. Most of those were relaxed by a learned potential and then loosely by DFT, which in a few left the potential's cell as it was.", "The states at the Fermi level are averaged over about 0.1 eV.", "A label such as Zn1 counts that element's sites, in the structure's order.", "The formation energy is relative to bcc Ba, fcc Sr (ferromagnetic in r²SCAN, unlike the real metal; the moments lower that metal by about 8 meV per Sr atom) and hcp Zn.", "Our list of phases has no other structure of this formula, so none was compared."], "structure": {"cell": {"a": 4.009, "c": 12.017}, "sites": [["Ba", "2g", 0, 0, 0.328], ["Sr", "1a", 0, 0, 0], ["Zn", "1d", 0.5, 0.5, 0.5], ["Zn", "2h", 0.5, 0.5, 0.1527]], "relaxed_in": "r²SCAN", "before_relaxation": {"source": "a calculated one from the Alexandria database", "space_group": "P4/mmm", "cell": {"a": 4.056, "c": 12.043}, "sites": [["Ba", "2g", 0, 0, 0.3277], ["Sr", "1a", 0, 0, 0], ["Zn", "1d", 0.5, 0.5, 0.5], ["Zn", "2h", 0.5, 0.5, 0.1539]]}}, "values": {"formation_energy_eV_per_atom": -0.156, "energy_above_hull_meV_per_atom": 42, "cohesive_energy_eV_per_atom": 1.87, "band_gap_eV": 0.0, "states_at_fermi_level_per_eV_per_atom": 0.68, "unenhanced_sommerfeld_coefficient_mJ_per_K2_per_mol_of_atoms": 1.6, "density_g_per_cm3": 4.8, "volume_Å3_per_atom": 32.19, "magnetic_order": "none", "dimensions_of_bonding": 3, "is_polar": false, "nearest_neighbours_Å": {"Sr–Zn": 3.38, "Ba–Zn": 3.51}, "neighbours": {"Ba": "8 Zn (4 at 3.51 and 4 at 3.53 Å), 1 Sr at 3.94 Å and 5 Ba (4 at 4.01 and 1 at 4.13 Å)", "Sr": "8 Zn at 3.38 Å and 2 Ba at 3.94 Å", "Zn1": "8 Ba at 3.51 Å", "Zn2": "4 Sr at 3.38 Å and 4 Ba at 3.53 Å"}, "shortest_distances_of_other_pairs_Å": {"Zn–Zn": 3.67}, "lowest_mixture_of_other_formulas": [{"formula": "Ba2Zn", "space_group": "I4/mmm", "share_of_atoms": 0.5, "formation_energy_eV_per_atom": -0.149, "structure_is_from": "the Materials Project"}, {"formula": "SrZn2", "space_group": "Imma", "share_of_atoms": 0.5, "formation_energy_eV_per_atom": -0.246, "structure_is_from": "the Materials Project"}], "energy_above_that_mixture_meV_per_atom": 42}, "notes_on_the_results": {"notes": ["The relaxed crystal is itself among the listed phases, one from Alexandria.", "No lower state came from starting with parallel or opposed spins. The first, coarse run had moments, which died in the relaxation."]}, "run_times": {"relaxation_and_ground_state": ["The learned potential PET-MAD, first guess at the structure, which DFT may not use (6 atoms): 15 s on 4 vCPUs (AMD EPYC).", "r²SCAN single point, 11 runs: from 7 s (6 atoms, 144 k-points, light settings) to 16 s (6 atoms, 50 k-points, spin-polarised) on 4 vCPUs (AMD EPYC), summing to 2.4 min.", "r²SCAN relaxation, 2 runs (6 atoms, 243 k-points, spin-polarised, 5 steps): 12 to 13 s each on 16 vCPUs (AMD EPYC).", "r²SCAN single point with band energies (6 atoms, 256 k-points, bands at 115 k-points): 15 s on 4 vCPUs (AMD EPYC).", "Together these used 18 vCPU-minutes."]}}